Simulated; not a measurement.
{"formula": "Ca2CoWO6", "space_group": "R3", "property": "effective masses", "method": {"name": "r²SCAN+U without spin–orbit coupling or phonons, as the bare bands' conductivity masses, averaged over each edge's carriers at 300 K", "program": "The DFT code and BoltzTraP2 26.3.1"}, "notes": ["A carrier's mass is the harmonic mean over directions.", "The distance to the next band is the least at one k-point, among the states within 0.1 eV of the edge.", "Spin–orbit coupling on its heavy atoms can change the masses markedly.", "The moments are held in their order, which a real crystal may have lost at 300 K. Another order, even of nearly the same energy, can halve or double a heavy mass.", "These masses can depend strongly on the U, and with the same U two codes differed by a quarter in one of our tests. Real carriers in such a crystal may hop as small polarons, which are left out.", "The remaining notes are on the crystal's structure and ground state.", "In our tests on oxides, the gap in r²SCAN with a U missed measured ones by 0.5 eV on average, and was about as often too wide as too narrow.", "r²SCAN+U can choose the wrong magnetic order, or give one to a crystal that really has none."], "caution": "Some of these results are doubtful; see the notes after them.", "values": {"electron_mass_mₑ": 2.6, "electron_masses_by_direction_mₑ": {"in the ab plane": 1.8, "along c": 37}, "electron_density_of_states_mass_mₑ": 2.9, "effective_density_of_conduction_states_at_300_K_per_cm3": 1.3e+20, "distance_to_the_next_conduction_band_of_its_spin_eV": 0.38, "hole_mass_mₑ": 4.0, "hole_masses_by_direction_mₑ": {"in the ab plane": 3.3, "along c": 6.8}, "hole_density_of_states_mass_mₑ": 7.2, "effective_density_of_valence_states_at_300_K_per_cm3": 4.8e+20, "distance_to_the_next_valence_band_of_its_spin_eV": 0.12}, "structure": {"cell": {"a": 5.512, "c": 13.493}, "sites": [["Ca", "3a", 0, 0, 0], ["Ca", "3a", 0, 0, 0.5027], ["Co", "3a", 0, 0, 0.2388], ["W", "3a", 0, 0, 0.7358], ["O", "9b", 0.0114, 0.4241, 0.4776], ["O", "9b", 0.0937, 0.7354, 0.3152]], "relaxed_in": "r²SCAN+U (U = 2.3 eV on Co and 3 eV on W)", "starting_structure": "a calculated one from the Materials Project"}, "ground_state": {"method": "r²SCAN+U", "program": "dft", "energy_above_hull_meV_per_atom": 27, "magnetic_order": "antiferromagnetic"}, "notes_on_the_results": {"notes": ["The magnetic cell is twice as large as the crystal's primitive cell. That folds the bands, so the next band can be the same one, brought from another wavevector.", "The remaining notes are on the crystal's structure and ground state.", "The crystal lies 27 meV per atom above another structure of this formula, a measured one (COD 7222332) in space group P2_1/c."], "on_the_method": {"known_error": "We have no test on magnets or on bands as narrow as its holes', whose masses depend strongly on the functional and the U, and whose real carriers often hop as small polarons."}}, "run_times": {"this_property": ["r²SCAN+U single point with band energies, 5 runs (20 atoms, 200 k-points, spin-polarised): from 27 s (bands at 8 k-points) to 1.9 min (bands at 320 k-points) on 16 vCPUs (AMD EPYC), summing to 5.7 min.", "BoltzTraP2, band interpolation and Boltzmann transport (20 atoms, 12 bands, 312 irreducible k-points): 7 s on 4 vCPUs (AMD EPYC).", "Together these used 91 vCPU-minutes."]}}